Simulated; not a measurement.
{"material": "Al₃Sc(111) on TiSi(001) (FeB structure)", "family": "metal films on silicides and a germanide", "design": {"metal": "Al3Sc(111)", "substrate": "TiSi(001)"}, "interface": "Al₃Sc(111) on TiSi(001) (FeB structure)", "metal_structure": "L1₂", "model": "A clean film on a clean face, at 0 K. It is strained to a common cell with at least six of its atoms to a layer, and never to a smaller one or a multiple of that, even where the two lattices match, so it usually meets the face at many different sites. The work of adhesion is the work to part them, or twice the metal's surface energy if that is less. The contact angle follows from it by the Young–Dupré equation.", "method": "r²SCAN+rVV10 with PAW at 450 eV, in the DFT code. The learned potential PET-MAD searched for the face's reconstruction and the film's placing, and DFT relaxed the lowest that it found, with the ceramic's lower half held and the film's outer layers rigid. There is no dipole correction. Each material's crystal and surface energy, and an insulator's band edges, were calculated once beforehand, and aren't among this design's timed runs.", "check_against_measurements": {"summary": "No measurement of wetting was found for these crystals, so the values are unchecked. On insulating oxides and halides, the same method's changes were 0.73 J/m² off, against 0.84 for predicting none.", "properties": {}}, "warnings": ["The film is perfectly ordered, and none of its elements is let gather at a face. Its contact angle is only formal."], "work_of_adhesion_J_per_m2": 2.39, "work_to_part_J_per_m2": 2.39, "work_to_part_before_sides_relax_J_per_m2": 2.89, "work_to_part_by_PET_MAD_J_per_m2": 2.12, "contact_angle_degrees": 53, "metal_surface_energy_J_per_m2": 1.5, "ceramic_surface_energy_mean_of_both_faces_J_per_m2": 2.23, "first_layer_above_highest_ceramic_atom_angstrom": 1.92, "first_layer_to_nearest_ceramic_atom": {"Al–Ti": {"least_angstrom": 2.59, "mean_angstrom": 2.87}, "Al–Si": {"least_angstrom": 2.46, "mean_angstrom": 2.8}, "Sc–Ti": {"least_angstrom": 2.82, "mean_angstrom": 3.1}, "Sc–Si": {"least_angstrom": 2.62, "mean_angstrom": 2.91}}, "in_the_top_angstrom_of_a_cell_of_the_bare_face": "2 Si and 1 Ti", "area_angstrom2": 141.3, "film_principal_strains": [0.0501, -0.0666], "angle_as_laid_between_film_shortest_in_plane_bond_and_face_shortest_repeat_degrees": 12.6, "k_mesh": [3, 2, 1], "crystals": ["TiSi is indexed in Pnma, with a = 6.490 Å, b = 3.627 Å, c = 4.982 Å, as DFT relaxed it. It started from the Materials Project's entry mp-7092, which PET-MAD relaxed first.", "Al₃Sc is indexed in Pm-3m, with a = 4.079 Å, as DFT relaxed it. It started from the Materials Project's entry mp-2121, which PET-MAD relaxed first."], "structure_relaxed_by_PET_MAD": {"cell_angstrom": [[-6.49, 7.255, 0.0], [-12.981, -7.255, 0.0], [0.0, 0.0, 28.896]], "elements": ["Ti", "Ti", "Ti", "Ti", "Ti", "Ti", "Si", "Si", "Si", "Si", "Si", "Si", "Si", "Si", "Si", "Si", "Si", "Si", "Ti", "Ti", "Ti", "Ti", "Ti", "Ti", "Ti", "Ti", "Ti", "Ti", "Ti", "Ti", "Si", "Si", "Si", "Si", "Si", "Si", "Si", "Si", "Si", "Si", "Si", "Si", "Ti", "Ti", "Ti", "Ti", "Ti", "Ti", "Ti", "Ti", "Ti", "Ti", "Ti", "Ti", "Si", "Si", "Si", "Si", "Si", "Si", "Si", "Si", "Si", "Si", "Si", "Si", "Ti", "Ti", "Ti", "Ti", "Ti", "Ti", "Ti", "Ti", "Ti", "Ti", "Ti", "Ti", "Si", "Si", "Si", "Si", "Si", "Si", "Si", "Si", "Si", "Si", "Si", "Si", "Ti", "Ti", "Ti", "Ti", "Ti", "Ti", "Al", "Al", "Al", "Al", "Al", "Al", "Al", "Al", "Al", "Al", "Al", "Al", "Al", "Al", "Al", "Sc", "Sc", "Sc", "Sc", "Sc", "Al", "Al", "Al", "Al", "Al", "Al", "Al", "Al", "Al", "Al", "Al", "Al", "Al", "Al", "Al", "Sc", "Sc", "Sc", "Sc", "Sc", "Al", "Al", "Al", "Al", "Al", "Al", "Al", "Al", "Al", "Al", "Al", "Al", "Al", "Al", "Al", "Sc", "Sc", "Sc", "Sc", "Sc", "Al", "Al", "Al", "Al", "Al", "Al", "Al", "Al", "Al", "Al", "Al", "Al", "Al", "Al", "Al", "Sc", "Sc", "Sc", "Sc", "Sc"], "positions_angstrom": [[-11.623, -2.719, 5.613], [-5.133, 4.536, 5.613], [-5.133, 0.908, 5.613], [-11.623, 0.908, 5.613], [-11.623, -6.347, 5.613], [-5.133, -2.719, 5.613], [-9.939, -0.906, 5.5], [-16.43, -0.906, 5.5], [-3.449, 2.722, 5.5], [-9.939, 2.722, 5.5], [-9.939, -4.533, 5.5], [-3.449, -0.906, 5.5], [-6.763, -0.906, 6.439], [-13.253, -0.906, 6.439], [-13.253, -4.533, 6.439], [-6.763, 2.721, 6.439], [-13.253, 2.721, 6.439], [-6.763, 6.349, 6.439], [-8.629, -2.72, 6.701], [-15.12, -2.72, 6.701], [-2.139, 0.908, 6.701], [-8.629, 0.908, 6.701], [-15.12, 0.908, 6.701], [-8.629, 4.535, 6.701], [-10.895, -0.906, 7.97], [-17.386, -0.906, 7.97], [-4.405, 2.721, 7.97], [-10.895, 2.721, 7.97], [-10.895, -4.534, 7.97], [-4.405, -0.906, 7.97], [-12.715, -2.72, 8.013], [-6.224, 4.534, 8.013], [-6.224, 0.907, 8.013], [-12.715, 0.907, 8.013], [-12.715, -6.348, 8.013], [-6.224, -2.72, 8.013], [-9.45, -2.72, 9.078], [-15.94, -2.72, 9.078], [-2.959, 0.907, 9.078], [-9.45, 0.907, 9.078], [-15.94, 0.907, 9.078], [-9.45, 4.534, 9.078], [-7.632, -0.907, 9.159], [-14.122, -0.907, 9.159], [-14.122, -4.534, 9.159], [-7.632, 2.721, 9.159], [-14.122, 2.721, 9.159], [-7.632, 6.348, 9.159], [-11.83, -2.726, 10.43], [-5.345, 4.527, 10.446], [-5.331, 0.908, 10.456], [-11.825, 0.92, 10.427], [-11.819, -6.359, 10.453], [-5.335, -2.716, 10.451], [-10.017, -0.9, 10.522], [-16.509, -0.915, 10.548], [-3.525, 2.72, 10.557], [-10.004, 2.722, 10.512], [-10.018, -4.534, 10.539], [-3.523, -0.904, 10.538], [-6.741, -0.9, 11.601], [-13.251, -0.89, 11.535], [-13.235, -4.576, 11.592], [-6.771, 2.699, 11.582], [-13.253, 2.736, 11.566], [-6.769, 6.372, 11.572], [-8.564, -2.704, 11.618], [-15.06, -2.731, 11.679], [-2.094, 0.904, 11.691], [-8.584, 0.903, 11.699], [-15.062, 0.906, 11.653], [-8.606, 4.53, 11.709], [-10.861, -0.904, 12.926], [-17.375, -0.981, 13.002], [-4.362, 2.765, 13.03], [-10.884, 2.705, 12.877], [-10.865, -4.494, 12.982], [-4.365, -0.906, 12.974], [-12.678, -2.693, 12.952], [-6.226, 4.519, 12.969], [-6.135, 0.931, 13.097], [-12.634, 0.899, 13.012], [-12.627, -6.404, 13.217], [-6.174, -2.719, 13.126], [-9.399, -2.696, 14.01], [-15.87, -2.719, 14.197], [-2.99, 0.962, 14.134], [-9.542, 0.962, 14.127], [-16.029, 0.921, 14.053], [-9.637, 4.423, 14.213], [-7.694, -0.816, 14.061], [-14.192, -0.834, 14.007], [-14.039, -4.489, 14.089], [-7.675, 2.741, 14.111], [-14.146, 2.638, 14.024], [-7.81, 6.232, 13.987], [-14.69, 0.842, 16.279], [-16.231, 6.461, 16.006], [-10.976, 5.267, 16.195], [-24.991, 4.161, 15.435], [-19.93, 2.373, 16.604], [-12.883, 2.979, 16.375], [-14.347, 8.396, 16.268], [-22.023, 0.005, 16.382], [-16.651, -1.011, 15.903], [-18.214, 4.38, 15.337], [-18.686, 7.397, 15.663], [-13.528, 5.801, 16.492], [-8.177, 4.61, 16.259], [-22.606, 2.87, 16.105], [-17.456, 1.695, 16.068], [-15.526, 3.705, 16.468], [-10.232, 2.449, 16.301], [-11.703, 8.165, 15.902], [-19.323, -0.401, 16.362], [-20.665, 5.114, 16.502], [-17.09, 3.133, 18.668], [-11.844, 1.681, 18.608], [-13.119, 7.524, 18.617], [-20.908, -1.164, 18.692], [-22.279, 4.604, 18.664], [-15.093, 5.36, 18.714], [-9.847, 3.993, 18.632], [-24.186, 2.416, 18.533], [-18.978, 0.996, 18.756], [-13.781, -0.44, 18.713], [-14.431, 2.427, 18.716], [-15.754, 8.216, 18.612], [-10.56, 6.798, 18.588], [-18.342, -1.945, 18.567], [-19.646, 3.921, 18.784], [-17.699, 6.025, 18.527], [-12.479, 4.58, 18.723], [-7.304, 3.131, 18.59], [-21.585, 1.732, 18.726], [-16.396, 0.264, 18.591], [-14.024, 4.105, 21.04], [-8.831, 2.654, 21.04], [-23.11, 1.203, 21.04], [-17.918, -0.248, 21.04], [-19.216, 5.556, 21.04], [-15.971, 1.928, 21.04], [-17.269, 7.732, 21.04], [-12.077, 6.281, 21.04], [-19.865, -2.425, 21.04], [-21.163, 3.379, 21.04], [-16.62, 4.83, 21.04], [-11.428, 3.379, 21.04], [-12.726, 9.183, 21.04], [-20.514, 0.477, 21.04], [-15.322, -0.974, 21.04], [-13.375, 1.203, 21.04], [-14.673, 7.006, 21.04], [-9.48, 5.556, 21.04], [-23.759, 4.105, 21.04], [-18.567, 2.654, 21.04], [-14.889, 0.719, 23.396], [-16.187, 6.523, 23.396], [-10.995, 5.072, 23.396], [-25.274, 3.621, 23.396], [-20.082, 2.17, 23.396], [-12.942, 2.896, 23.396], [-14.24, 8.699, 23.396], [-22.029, -0.006, 23.396], [-16.836, -1.457, 23.396], [-18.134, 4.346, 23.396], [-18.783, 7.248, 23.396], [-13.591, 5.797, 23.396], [-8.399, 4.346, 23.396], [-22.678, 2.896, 23.396], [-17.485, 1.445, 23.396], [-15.538, 3.621, 23.396], [-10.346, 2.17, 23.396], [-11.644, 7.974, 23.396], [-19.432, -0.732, 23.396], [-20.73, 5.072, 23.396]]}, "structure_relaxed_by_DFT": {"cell_angstrom": [[-6.49, 7.255, 0.0], [-12.981, -7.255, 0.0], [0.0, 0.0, 28.896]], "elements": ["Ti", "Ti", "Ti", "Ti", "Ti", "Ti", "Si", "Si", "Si", "Si", "Si", "Si", "Si", "Si", "Si", "Si", "Si", "Si", "Ti", "Ti", "Ti", "Ti", "Ti", "Ti", "Ti", "Ti", "Ti", "Ti", "Ti", "Ti", "Si", "Si", "Si", "Si", "Si", "Si", "Si", "Si", "Si", "Si", "Si", "Si", "Ti", "Ti", "Ti", "Ti", "Ti", "Ti", "Ti", "Ti", "Ti", "Ti", "Ti", "Ti", "Si", "Si", "Si", "Si", "Si", "Si", "Si", "Si", "Si", "Si", "Si", "Si", "Ti", "Ti", "Ti", "Ti", "Ti", "Ti", "Ti", "Ti", "Ti", "Ti", "Ti", "Ti", "Si", "Si", "Si", "Si", "Si", "Si", "Si", "Si", "Si", "Si", "Si", "Si", "Ti", "Ti", "Ti", "Ti", "Ti", "Ti", "Al", "Al", "Al", "Al", "Al", "Al", "Al", "Al", "Al", "Al", "Al", "Al", "Al", "Al", "Al", "Sc", "Sc", "Sc", "Sc", "Sc", "Al", "Al", "Al", "Al", "Al", "Al", "Al", "Al", "Al", "Al", "Al", "Al", "Al", "Al", "Al", "Sc", "Sc", "Sc", "Sc", "Sc", "Al", "Al", "Al", "Al", "Al", "Al", "Al", "Al", "Al", "Al", "Al", "Al", "Al", "Al", "Al", "Sc", "Sc", "Sc", "Sc", "Sc", "Al", "Al", "Al", "Al", "Al", "Al", "Al", "Al", "Al", "Al", "Al", "Al", "Al", "Al", "Al", "Sc", "Sc", "Sc", "Sc", "Sc"], "positions_angstrom": [[-11.623, -2.719, 5.613], [-5.133, 4.536, 5.613], [-5.133, 0.908, 5.613], [-11.623, 0.908, 5.613], [-11.623, -6.347, 5.613], [-5.133, -2.719, 5.613], [-9.939, -0.906, 5.5], [-16.43, -0.906, 5.5], [-3.449, 2.722, 5.5], [-9.939, 2.722, 5.5], [-9.939, -4.533, 5.5], [-3.449, -0.906, 5.5], [-6.763, -0.906, 6.439], [-13.253, -0.906, 6.439], [-13.253, -4.533, 6.439], [-6.763, 2.721, 6.439], [-13.253, 2.721, 6.439], [-6.763, 6.349, 6.439], [-8.629, -2.72, 6.701], [-15.12, -2.72, 6.701], [-2.139, 0.908, 6.701], [-8.629, 0.908, 6.701], [-15.12, 0.908, 6.701], [-8.629, 4.535, 6.701], [-10.895, -0.906, 7.97], [-17.386, -0.906, 7.97], [-4.405, 2.721, 7.97], [-10.895, 2.721, 7.97], [-10.895, -4.534, 7.97], [-4.405, -0.906, 7.97], [-12.715, -2.72, 8.013], [-6.224, 4.534, 8.013], [-6.224, 0.907, 8.013], [-12.715, 0.907, 8.013], [-12.715, -6.348, 8.013], [-6.224, -2.72, 8.013], [-9.45, -2.72, 9.078], [-15.94, -2.72, 9.078], [-2.959, 0.907, 9.078], [-9.45, 0.907, 9.078], [-15.94, 0.907, 9.078], [-9.45, 4.534, 9.078], [-7.632, -0.907, 9.159], [-14.122, -0.907, 9.159], [-14.122, -4.534, 9.159], [-7.632, 2.721, 9.159], [-14.122, 2.721, 9.159], [-7.632, 6.348, 9.159], [-11.832, -2.715, 10.424], [-5.349, 4.519, 10.45], [-5.333, 0.908, 10.466], [-11.829, 0.918, 10.434], [-11.825, -6.364, 10.456], [-5.337, -2.709, 10.451], [-10.009, -0.898, 10.516], [-16.504, -0.919, 10.562], [-3.521, 2.719, 10.567], [-10.002, 2.722, 10.526], [-10.018, -4.53, 10.545], [-3.513, -0.904, 10.55], [-6.741, -0.896, 11.598], [-13.257, -0.884, 11.53], [-13.226, -4.57, 11.577], [-6.772, 2.695, 11.598], [-13.249, 2.74, 11.554], [-6.772, 6.36, 11.566], [-8.57, -2.698, 11.621], [-15.06, -2.74, 11.678], [-2.096, 0.905, 11.706], [-8.592, 0.897, 11.702], [-15.065, 0.914, 11.639], [-8.615, 4.52, 11.708], [-10.868, -0.873, 12.872], [-17.383, -0.961, 13.0], [-4.365, 2.761, 13.03], [-10.885, 2.694, 12.893], [-10.859, -4.497, 12.974], [-4.366, -0.898, 12.965], [-12.675, -2.688, 12.926], [-6.233, 4.524, 12.985], [-6.157, 0.928, 13.124], [-12.663, 0.916, 13.016], [-12.667, -6.391, 13.18], [-6.196, -2.719, 13.115], [-9.453, -2.663, 14.014], [-15.884, -2.709, 14.19], [-2.987, 0.969, 14.15], [-9.542, 0.937, 14.134], [-16.011, 0.912, 14.044], [-9.648, 4.441, 14.212], [-7.708, -0.836, 14.058], [-14.174, -0.854, 14.014], [-14.042, -4.461, 14.097], [-7.701, 2.742, 14.137], [-14.18, 2.659, 14.014], [-7.817, 6.268, 13.981], [-14.696, 0.825, 16.271], [-16.238, 6.437, 16.033], [-10.998, 5.255, 16.185], [-25.005, 4.127, 15.452], [-19.965, 2.331, 16.602], [-12.895, 2.981, 16.341], [-14.356, 8.375, 16.275], [-22.013, 0.019, 16.379], [-16.672, -1.022, 15.889], [-18.242, 4.414, 15.295], [-18.687, 7.417, 15.656], [-13.566, 5.78, 16.489], [-8.226, 4.618, 16.265], [-22.608, 2.843, 16.092], [-17.494, 1.677, 16.015], [-15.575, 3.669, 16.438], [-10.233, 2.432, 16.299], [-11.72, 8.132, 15.879], [-19.322, -0.432, 16.375], [-20.681, 5.082, 16.507], [-17.093, 3.13, 18.679], [-11.848, 1.681, 18.607], [-13.137, 7.516, 18.62], [-20.916, -1.181, 18.704], [-22.278, 4.607, 18.693], [-15.112, 5.332, 18.712], [-9.858, 3.964, 18.651], [-24.2, 2.41, 18.536], [-18.997, 0.992, 18.772], [-13.793, -0.444, 18.711], [-14.447, 2.417, 18.71], [-15.76, 8.216, 18.618], [-10.567, 6.789, 18.575], [-18.333, -1.933, 18.593], [-19.647, 3.903, 18.793], [-17.714, 6.022, 18.507], [-12.491, 4.559, 18.698], [-7.305, 3.138, 18.55], [-21.606, 1.72, 18.709], [-16.409, 0.257, 18.548], [-14.025, 4.108, 21.036], [-8.832, 2.658, 21.036], [-23.111, 1.207, 21.036], [-17.919, -0.244, 21.036], [-19.217, 5.559, 21.036], [-15.972, 1.932, 21.036], [-17.27, 7.736, 21.036], [-12.078, 6.285, 21.036], [-19.866, -2.421, 21.036], [-21.164, 3.383, 21.036], [-16.621, 4.834, 21.036], [-11.428, 3.383, 21.036], [-12.726, 9.187, 21.036], [-20.515, 0.481, 21.036], [-15.323, -0.97, 21.036], [-13.376, 1.206, 21.036], [-14.674, 7.01, 21.036], [-9.481, 5.559, 21.036], [-23.76, 4.108, 21.036], [-18.568, 2.658, 21.036], [-14.89, 0.723, 23.392], [-16.188, 6.527, 23.392], [-10.996, 5.076, 23.392], [-25.275, 3.625, 23.392], [-20.082, 2.174, 23.392], [-12.943, 2.899, 23.392], [-14.241, 8.703, 23.392], [-22.03, -0.003, 23.392], [-16.837, -1.454, 23.392], [-18.135, 4.35, 23.392], [-18.784, 7.252, 23.392], [-13.592, 5.801, 23.392], [-8.4, 4.35, 23.392], [-22.679, 2.899, 23.392], [-17.486, 1.448, 23.392], [-15.539, 3.625, 23.392], [-10.347, 2.174, 23.392], [-11.645, 7.978, 23.392], [-19.433, -0.728, 23.392], [-20.731, 5.076, 23.392]]}, "run_times": ["search of a film's placings with PET-MAD (176 atoms): 214 s on 16 vCPUs (AMD EPYC).", "r²SCAN+rVV10 relaxation of a slab, 5 runs (80 to 176 atoms): 56 to 564 s each on 16 vCPUs (AMD EPYC, Intel Xeon)."]}